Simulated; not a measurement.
{"molecule": "Hf(OiPr)4", "what": "How tetraisopropoxohafnium ionises, takes up an electron and breaks into ions, in the gas", "formula": "C12H28HfO4", "ligands": {"OiPr": "isopropoxo"}, "about": "Each species is calculated as one molecule in vacuum, in its lowest form found. Molecules are chosen to fill series, and some have never been made.", "series": ["The ions of M(OiPr)4, in the gas", "The ions of HfX4, in the gas", "The ions of HfCl₄₋ₙ(OiPr)ₙ, in the gas", "The ions of Hf(NMe2)₄₋ₙ(OiPr)ₙ, in the gas", "The ions of Hf(OiPr)ₙ, in the gas", "Ions by the loss of OiPr from M(OiPr)4, in the gas", "Ions by the loss of X from HfX4, in the gas", "Ions by the loss of OiPr from Hf(OiPr)ₙ, in the gas"], "method": {"program": "PySCF 2.15.1, with density fitting. Our own code converges most of its orbitals, by direct minimisation, moves the atoms, and does some of its sums in a faster order.", "structures": "Relaxed in ωB97X-D3(BJ) and def2-TZVP (def2-SVP on C and H past 12 atoms), with core potentials beyond Kr, and with diffuse s and p functions for an anion. Differences of its forces gave the harmonic vibrations. Hirshfeld's charges and spins rest on spherical, spin-restricted Hartree–Fock atoms in their ground configurations, with fractional fillings.", "search": "A neutral's shapes, conformers and spins were searched with the learned potential OrbMol-v2, and then with DFT. Each ion was relaxed in its likely spins, first in def2-SVP, from the neutral's structure, from forms that the potential proposed and, with up to 8 atoms, from stretched and bent ones. It's the lowest form that any start reached, even if its bonds changed. Other isomers weren't searched for, and may lie lower.", "energies": "Differences of single points on those structures, with all electrons and scalar relativity (X2C), in x2c-TZVPPall with diffuse s, p and d functions (on H, x2c-TZVPall with a diffuse s). Each electronic state is the lowest found in ωB97X-D3(BJ), and the other methods start from it. Open shells are unrestricted, and so is a singlet where that was found to lower it. The main method is ωB97M-V, whose VV10 term is added after convergence, and B2GP-PLYP is a double hybrid. Each species has the spin that is lowest in ωB97M-V, unless all three other functionals put another lower. PBE0, and r²SCAN more so, tend to spread a hole or an extra electron too widely, which makes such ions too stable. An anion counts only if it holds its electron, in ωB97M-V and at its own structure, since the energy of one that doesn't depends on the basis.", "shared_terms": "Every method's value includes the same spin–orbit shift, from two-component X2C with Boettger's screening, in a split-valence basis, with 30% exact and 70% non-collinear Slater exchange, whose spin part is scaled where a transition metal's spin would otherwise change. In tests that scaling itself lowered a state by up to 0.14 eV (2% of an ionisation energy), and which states had it isn't recorded. The shift can also miss much of a degenerate level's lowering, which matters most in small radicals of heavy metals. Adiabatic values and thresholds are for 0 K, with the same unscaled zero-point energies. Vertical ones have none. An affinity is positive where the anion lies below the neutral.", "neutrals_whose_search_was_refined_in_PBE0-D3(BJ)_in_dft": ["Hf(OiPr)4", "Hf(OiPr)3", "OiPr"]}, "checks_against_measurements": ["On 24 measured vertical ionisation energies of transition metals' compounds (d⁰ and d¹⁰ halides and oxides, metallocenes and two carbonyls), ωB97M-V is off by a mean of 0.22 eV (2.3%), which passes the limit of 5% that was set beforehand, as do its trends. It had no case like this one, so this counts as unchecked.", "On 23 measured adiabatic ionisation energies of transition metals' compounds (small oxides, carbonyls, Cp compounds and three monofluorides), ωB97M-V is off by a mean of 0.22 eV (2.9%), which passes the limit of 5% that was set beforehand, as do its trends. It had no case like this one, so this counts as unchecked.", "On 36 measured adiabatic electron affinities of transition metals' compounds (mostly oxides and carbonyls, with only two halides), ωB97M-V is off by a mean of 0.20 eV (9.8%), which passes the limit of 12% that was set beforehand, as do its trends. It had no case like this one, so this counts as unchecked.", "On 14 measured vertical detachment energies (two thirds of them of metal halides' closed-shell anions), ωB97M-V is off by a mean of 0.13 eV (2.7%), but that is too few to judge. It gave no value for 1 more. Its mean signed error is -2.0%, and its largest is 0.22 eV. Its differences between related molecules are 17% off, and 5 of the 5 that are clearly not zero have the right sign. The other methods' mean errors are PBE0-D3(BJ) 11.1% on 14, r²SCAN-D4 15.0% on 14, B2GP-PLYP-D3(BJ) 5.4% on 14, CCSD(T) 1.2% on 14.", "On 16 measured thresholds of dissociative ionisation (of halomethanes, three hydrides and three carbonyls), ωB97M-V is off by a mean of 0.25 eV (2.1%), which passes the limit of 3% that was set beforehand, as do its trends. It had no case like this one, so this counts as unchecked.", "Vertical affinities and the other thresholds have no check of their own."], "check_of_the_search": "120 of these molecules, of up to 25 atoms, were drawn at random and calculated again from other starts, with twice the search. Of 63 main-group ones, 59 kept their ionisation energies and adiabatic affinity within 0.05 eV (about 0.5% of an ionisation energy), and in 1 a value changed by over 0.2 eV or only one search found the ion. Of 57 with a transition metal, 54 kept their ionisation energies and adiabatic affinity within 0.05 eV (about 0.5% of an ionisation energy), and in none a value changed by over 0.2 eV or only one search found the ion.", "check_in_a_second_code": "Psi4 1.11 repeated ωB97M-V's single points for 56 small molecules drawn at random, from its own first guess and with no search for the electronic state. Of 99 adiabatic ionisation energies and affinities, 88 agree within 0.02 eV (about 0.2% of an ionisation energy, or 1% of an affinity), and 9 differ by over 0.1 eV. In 8 of those Psi4's total energies are the higher, as they would be if it stopped in a higher state. The median difference is 0.3 meV. ", "doubts": ["Some of these results are doubtful; see the notes after them."], "ionisation": {"vertical_ionisation_energy": {"eV": {"ωB97M-V": 9.37, "PBE0-D3(BJ)": 8.71, "r²SCAN-D4": 8.21, "B2GP-PLYP-D3(BJ)": 9.19}, "agreement": "They agree on its sign, and span 1.16 eV (12% of ωB97M-V's).", "of_which_eV": {"spin–orbit": -0.01}}, "adiabatic_ionisation_energy": {"eV": {"ωB97M-V": 8.69, "PBE0-D3(BJ)": 8.48, "r²SCAN-D4": 8.3, "B2GP-PLYP-D3(BJ)": 8.73}, "agreement": "They agree on its sign, and span 0.43 eV (5% of ωB97M-V's).", "of_which_eV": {"zero-point": -0.02, "spin–orbit": 0.01}}, "the_ion's_relaxation_from_the_neutral's_structure_in_ωB97M-V_eV": -0.67, "the_orbital_that_is_emptied_in_ωB97M-V": {"percent_on": {"O 2p": 74, "C 2p": 14, "H 1s": 10}, "rms_radius_Å": 2.5, "without_that_electron_it_is_a": "doublet"}}, "attachment": {"adiabatic_electron_affinity": {"eV": {"ωB97M-V": -0.67, "PBE0-D3(BJ)": -0.68, "r²SCAN-D4": -0.56, "B2GP-PLYP-D3(BJ)": -0.73}, "agreement": "They agree on its sign, and span 0.17 eV (25% of ωB97M-V's).", "of_which_eV": {"zero-point": 0.09, "spin–orbit": -0.07}}, "anion's_vertical_detachment_energy": {"eV": {"ωB97M-V": 1.48, "PBE0-D3(BJ)": 1.53, "r²SCAN-D4": 1.59, "B2GP-PLYP-D3(BJ)": 1.44}, "agreement": "They agree on its sign, and span 0.15 eV (10% of ωB97M-V's).", "of_which_eV": {"spin–orbit": 0.0}}, "the_extra_electron's_orbital_in_the_relaxed_anion_in_ωB97M-V": {"percent_on": {"Hf 5d": 52, "Hf 6s": 35, "beyond the free atoms' filled and partly filled shells": 7}, "rms_radius_Å": 1.9, "without_that_electron_it_is_a": "singlet"}, "notes": ["At the neutral's structure, Hf(OiPr)4⁻ isn't bound in these calculations, so no vertical affinity is given.", "In ωB97M-V the anion lies above the neutral and a free electron, so it's at best metastable."]}, "breaking": {"a_threshold_is": "The least energy that an electron has to bring, for two parts at rest in their lowest forms. An ion can appear later than that, since no barrier or rate of breaking is calculated, and attachment happens only at the molecule's resonances, which aren't calculated either. A negative threshold means that the step gives out energy. To break a bond into neutrals or an ion pair, an electron usually has to excite the molecule first, which can take several eV more than the energy given. Only the breaks that are listed were calculated, and another, such as one within a ligand or the loss of H2 or HX, may need less.", "breaks": [{"parts": [{"species": "Hf(OiPr)3", "name": "triisopropoxohafnium", "spins": {"Hf(OiPr)3": "doublet", "Hf(OiPr)3⁺": "singlet", "Hf(OiPr)3⁻": "singlet"}, "in_ωB97M-V_eV": {"adiabatic ionisation energy": 5.66, "adiabatic electron affinity": 0.34}}, {"species": "OiPr", "name": "isopropoxyl radical", "spins": {"OiPr": "doublet", "OiPr⁺": "singlet", "OiPr⁻": "singlet"}, "in_ωB97M-V_eV": {"adiabatic ionisation energy, to OiPr⁺ (rearranged)": 5.56, "adiabatic electron affinity": 1.72}, "notes": ["OiPr⁺ has 1 stretched or broken C–H bond (1.89 Å) and 1 new O–H contact at a bonding distance (0.98 Å).", "In the search's def2-SVP, the lowest form with the neutral's bonds is a triplet 4.2 eV higher, which may not be a minimum."]}], "thresholds": [{"bond dissociation energy at 0 K": "Hf(OiPr)4 → Hf(OiPr)3 + OiPr", "eV": {"ωB97M-V": 5.22, "PBE0-D3(BJ)": 5.01, "r²SCAN-D4": 4.96, "B2GP-PLYP-D3(BJ)": 5.29}, "agreement": "They agree on its sign, and span 0.33 eV (6% of ωB97M-V's).", "of_which_eV": {"zero-point": -0.11, "spin–orbit": 0.06}}, {"dissociative ionisation": "e⁻ + Hf(OiPr)4 → Hf(OiPr)3⁺ + OiPr + 2 e⁻", "eV": {"ωB97M-V": 10.88, "PBE0-D3(BJ)": 10.67, "r²SCAN-D4": 10.66, "B2GP-PLYP-D3(BJ)": 10.92}, "agreement": "They agree on its sign, and span 0.26 eV (2% of ωB97M-V's).", "of_which_eV": {"zero-point": -0.05, "spin–orbit": 0.01}, "dissociation_energy_of_Hf(OiPr)4⁺_into_these_in_ωB97M-V_eV": 2.2}, {"dissociative ionisation": "e⁻ + Hf(OiPr)4 → Hf(OiPr)3 + OiPr⁺ (rearranged) + 2 e⁻", "eV": {"ωB97M-V": 10.78, "PBE0-D3(BJ)": 10.66, "r²SCAN-D4": 10.64, "B2GP-PLYP-D3(BJ)": 10.89}, "agreement": "They agree on its sign, and span 0.25 eV (2% of ωB97M-V's).", "of_which_eV": {"zero-point": -0.06, "spin–orbit": 0.06}, "dissociation_energy_of_Hf(OiPr)4⁺_into_these_in_ωB97M-V_eV": 2.09}, {"dissociative attachment": "e⁻ + Hf(OiPr)4 → Hf(OiPr)3⁻ + OiPr", "eV": {"ωB97M-V": 4.88, "PBE0-D3(BJ)": 4.74, "r²SCAN-D4": 4.73, "B2GP-PLYP-D3(BJ)": 4.94}, "agreement": "They agree on its sign, and span 0.21 eV (4% of ωB97M-V's).", "of_which_eV": {"zero-point": -0.17, "spin–orbit": 0.06}, "dissociation_energy_of_Hf(OiPr)4⁻_into_these_in_ωB97M-V_eV": 4.21}, {"dissociative attachment": "e⁻ + Hf(OiPr)4 → Hf(OiPr)3 + OiPr⁻", "eV": {"ωB97M-V": 3.49, "PBE0-D3(BJ)": 3.38, "r²SCAN-D4": 3.29, "B2GP-PLYP-D3(BJ)": 3.52}, "agreement": "They agree on its sign, and span 0.23 eV (7% of ωB97M-V's).", "of_which_eV": {"zero-point": -0.16, "spin–orbit": 0.06}, "dissociation_energy_of_Hf(OiPr)4⁻_into_these_in_ωB97M-V_eV": 2.83}, {"ion pair": "e⁻ + Hf(OiPr)4 → Hf(OiPr)3⁺ + OiPr⁻ + e⁻", "eV": {"ωB97M-V": 9.16, "PBE0-D3(BJ)": 9.04, "r²SCAN-D4": 8.99, "B2GP-PLYP-D3(BJ)": 9.14}, "agreement": "They agree on its sign, and span 0.17 eV (2% of ωB97M-V's).", "of_which_eV": {"zero-point": -0.1, "spin–orbit": 0.01}}]}], "notes": ["In ωB97M-V the lowest dissociative ionisation here is e⁻ + Hf(OiPr)4 → Hf(OiPr)3 + OiPr⁺ (rearranged) + 2 e⁻, at 10.78 eV. It's the lowest in the other methods too.", "Of the thresholds given, the lowest whose ion keeps its own bonds is e⁻ + Hf(OiPr)4 → Hf(OiPr)3⁺ + OiPr + 2 e⁻, at 10.88 eV.", "In ωB97M-V the lowest dissociative attachment here is e⁻ + Hf(OiPr)4 → Hf(OiPr)3 + OiPr⁻, at 3.49 eV. It's the lowest in the other methods too."]}, "structures": [{"species": "Hf(OiPr)4", "spin": "singlet", "in_ωB97X-D3(BJ)": {"parts": [{"part": "Hf", "count": 1, "Hirshfeld_charge_e": 0.82}, {"part": "OiPr", "count": 4, "distances_Å": {"Hf–O": 1.939}, "Hirshfeld_charge_e": -0.21}], "angles_degrees": {"O–Hf–O": [109, 110]}, "zero_point_energy_eV": 10.715, "atoms_Å": "Hf 0.000 0.000 0.000; C 1.569 -0.745 -3.416; C 0.904 -1.818 -2.557; C 1.913 -2.817 -1.998; O 0.200 -1.212 -1.500; H 2.091 -1.190 -4.278; H 2.304 -0.185 -2.814; H 0.816 -0.035 -3.793; H 0.170 -2.366 -3.179; H 2.659 -2.291 -1.379; H 2.442 -3.344 -2.808; H 1.405 -3.564 -1.369; C 2.684 0.640 2.767; C 2.946 0.786 1.270; C 3.984 -0.212 0.765; O 1.746 0.620 0.558; H 1.930 1.371 3.098; H 3.606 0.803 3.349; H 2.304 -0.371 2.988; H 3.317 1.810 1.074; H 4.131 -0.095 -0.320; H 3.645 -1.243 0.960; H 4.954 -0.064 1.266; C -0.894 -1.038 3.850; C -1.708 -1.151 2.564; C -2.876 -0.169 2.532; O -0.872 -0.938 1.455; H -0.484 -0.019 3.951; H -0.052 -1.747 3.834; H -1.516 -1.254 4.733; H -2.110 -2.181 2.491; H -2.502 0.866 2.599; H -3.437 -0.269 1.590; H -3.568 -0.345 3.371; C -3.376 2.013 -0.959; C -1.925 2.317 -1.318; C -1.633 2.081 -2.797; O -1.068 1.526 -0.532; H -3.547 2.172 0.117; H -3.613 0.962 -1.195; H -4.068 2.660 -1.522; H -1.717 3.378 -1.080; H -0.579 2.309 -3.021; H -2.269 2.715 -3.435; H -1.820 1.025 -3.055"}}, {"species": "Hf(OiPr)4⁺", "spin": "doublet", "⟨S²⟩_in_ωB97M-V": 0.76, "starts_relaxed": {"by the learned potential": 38, "by DFT": 4}, "in_ωB97X-D3(BJ)": {"parts": [{"part": "Hf", "count": 1, "Hirshfeld_charge_e": 0.89, "Hirshfeld_spin": 0.01}, {"part": "OiPr", "count": 1, "distances_Å": {"Hf–O": 2.193}, "Hirshfeld_charge_e": 0.42, "Hirshfeld_spin": 0.96}, {"part": "OiPr", "count": 2, "distances_Å": {"Hf–O": 1.902}, "Hirshfeld_charge_e": -0.1, "Hirshfeld_spin": 0.02}, {"part": "OiPr", "count": 1, "distances_Å": {"Hf–O": 1.889}, "Hirshfeld_charge_e": -0.1, "Hirshfeld_spin": 0.0}], "angles_degrees": {"O–Hf–O": [103, 105, 108, 113, 114]}, "zero_point_energy_eV": 10.69, "atoms_Å": "Hf 0.000 0.000 0.000; C 1.408 -0.311 -3.093; C 1.124 -1.677 -2.497; C 2.443 -2.385 -1.950; O 0.321 -1.661 -1.395; H 2.054 -0.412 -3.978; H 1.923 0.338 -2.366; H 0.469 0.171 -3.404; H 0.708 -2.411 -3.216; H 2.912 -1.738 -1.197; H 3.094 -2.488 -2.830; H 2.206 -3.371 -1.532; C 2.660 1.144 2.552; C 2.919 1.105 1.053; C 4.135 0.269 0.680; O 1.771 0.576 0.389; H 1.771 1.755 2.778; H 3.518 1.584 3.082; H 2.495 0.127 2.941; H 3.057 2.134 0.676; H 4.287 0.264 -0.411; H 4.011 -0.769 1.032; H 5.043 0.681 1.145; C -0.712 -0.729 3.905; C -1.650 -0.883 2.717; C -2.831 0.075 2.756; O -0.916 -0.672 1.509; H -0.324 0.302 3.958; H 0.139 -1.422 3.824; H -1.243 -0.945 4.844; H -2.022 -1.922 2.675; H -2.478 1.119 2.787; H -3.472 -0.056 1.871; H -3.444 -0.105 3.653; C -1.110 3.676 -0.849; C -1.780 2.410 -1.363; C -3.198 2.228 -0.844; O -0.991 1.280 -0.987; H -0.080 3.756 -1.229; H -1.083 3.675 0.253; H -1.667 4.568 -1.175; H -1.792 2.425 -2.467; H -3.636 1.292 -1.221; H -3.838 3.062 -1.170; H -3.203 2.201 0.258"}}, {"species": "Hf(OiPr)4⁻", "spin": "doublet", "⟨S²⟩_in_ωB97M-V": 0.75, "starts_relaxed": {"by the learned potential": 38, "by DFT": 4}, "in_ωB97X-D3(BJ)": {"parts": [{"part": "Hf", "count": 1, "Hirshfeld_charge_e": 0.53, "Hirshfeld_spin": 0.87}, {"part": "OiPr", "count": 1, "distances_Å": {"Hf–O": 2.013}, "Hirshfeld_charge_e": -0.37, "Hirshfeld_spin": 0.03}, {"part": "OiPr", "count": 2, "distances_Å": {"Hf–O": 2.037}, "Hirshfeld_charge_e": -0.39, "Hirshfeld_spin": 0.03}, {"part": "OiPr", "count": 1, "distances_Å": {"Hf–O": 2.026}, "Hirshfeld_charge_e": -0.39, "Hirshfeld_spin": 0.03}], "angles_degrees": {"O–Hf–O": [88, 89, 92, 145, 177]}, "zero_point_energy_eV": 10.627, "atoms_Å": "Hf 0.000 0.000 0.000; C 2.534 -1.080 -2.706; C 1.188 -1.756 -2.428; C 1.369 -3.036 -1.605; O 0.320 -0.876 -1.784; H 3.223 -1.756 -3.243; H 2.989 -0.775 -1.750; H 2.380 -0.176 -3.317; H 0.739 -2.044 -3.406; H 1.830 -2.786 -0.636; H 2.009 -3.768 -2.129; H 0.389 -3.502 -1.412; C 2.677 -1.733 2.313; C 2.649 -0.310 1.750; C 4.064 0.237 1.533; O 1.941 -0.281 0.550; H 1.644 -2.081 2.467; H 3.214 -1.779 3.278; H 3.177 -2.413 1.601; H 2.144 0.331 2.504; H 4.013 1.258 1.123; H 4.605 -0.395 0.807; H 4.640 0.263 2.475; C -1.525 -1.460 3.783; C -1.729 -0.529 2.584; C -2.337 0.811 3.006; O -0.511 -0.326 1.933; H -0.817 -1.004 4.497; H -1.098 -2.419 3.449; H -2.475 -1.662 4.309; H -2.450 -1.011 1.890; H -1.650 1.337 3.690; H -4.054 1.900 -0.569; H -3.309 0.674 3.515; C -4.229 0.871 -0.920; C -2.920 0.261 -1.432; C -3.128 -1.171 -1.936; O -1.960 0.287 -0.429; H -2.490 1.436 2.114; H -4.607 0.281 -0.067; H -5.005 0.893 -1.706; H -2.578 0.870 -2.297; H -2.165 -1.574 -2.286; H -3.859 -1.210 -2.764; H -3.494 -1.808 -1.112"}}], "notes_on_the_results": {"doubts": ["In r²SCAN-D4 the adiabatic ionisation energy is above the vertical one, by up to 0.10 eV in electronic energy, which a method's own lowest structures and states couldn't give. These are single points on ωB97X-D3(BJ)'s, so at least one of the two values is poor there."]}, "run_times": ["ωB97X-D3(BJ) relaxations of a neutral species, with its vibrations, and its single points in four functionals and with spin–orbit coupling, and its ions at that structure, its Hartree–Fock orbitals and its dipole in small fields, in PySCF (45 atoms): 6,801 s on 32 vCPUs (AMD EPYC).", "search over the ions' shapes, conformers and spins, with the learned potential OrbMol-v2, 3 runs (11 to 45 atoms): 86 to 553 s each on 4 vCPUs (AMD EPYC).", "ωB97X-D3(BJ) relaxations of a cation, with its vibrations, and its single points in four functionals and with spin–orbit coupling, in PySCF (45 atoms): 7,470 s on 32 vCPUs (AMD EPYC).", "ωB97X-D3(BJ) relaxations of an anion, with its vibrations, and its single points in four functionals and with spin–orbit coupling, in PySCF (45 atoms): 9,906 s on 32 vCPUs (AMD EPYC).", "ωB97X-D3(BJ) relaxations of a neutral species, with its vibrations, and its single points in four functionals and with spin–orbit coupling, and its ions at that structure, its Hartree–Fock orbitals and its dipole in small fields, in PySCF (34 atoms): 4,669 s on 16 vCPUs (Intel Xeon).", "ωB97X-D3(BJ) relaxations of a cation, with its vibrations, and its single points in four functionals and with spin–orbit coupling, in PySCF (34 atoms): 4,532 s on 16 vCPUs (AMD EPYC).", "ωB97X-D3(BJ) relaxations of an anion, with its vibrations, and its single points in four functionals and with spin–orbit coupling, in PySCF (34 atoms): 3,061 s on 16 vCPUs (AMD EPYC).", "ωB97X-D3(BJ) relaxations of a neutral species, with its vibrations, and its single points in four functionals and with spin–orbit coupling, and its ions at that structure, its Hartree–Fock orbitals and its dipole in small fields, in PySCF (11 atoms): 657 s on 4 vCPUs (AMD EPYC).", "ωB97X-D3(BJ) relaxations of a cation, with its vibrations, and its single points in four functionals and with spin–orbit coupling, in PySCF (11 atoms): 291 s on 4 vCPUs (AMD EPYC).", "ωB97X-D3(BJ) relaxations of an anion, with its vibrations, and its single points in four functionals and with spin–orbit coupling, in PySCF (11 atoms): 451 s on 4 vCPUs (AMD EPYC)."]}